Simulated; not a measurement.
{"formula": "Y6Si2TeSe3", "space_group": "C2/m", "property": "electric field gradients and quadrupole couplings", "method": {"name": "r²SCAN+rVV10", "program": "dft", "known_error": "In our tests on 74 crystals, 83 quadrupole couplings of various elements lay typically 10% from the measured ones, and within 25% four times in five, though small ones can be far off."}, "notes": ["The gradients are for atoms at rest. Vzz is the tensor's principal value of largest size. A site's number counts its element's sites in the structure's order.", "Spin–orbit coupling is left out, which can move the gradients at and beside Te. In our tests it moved some heavy elements' by next to nothing, and Bi's in Bi₂Se₃ by over half."], "caution": "Some of these results are doubtful; see the notes after them.", "values": {"sites": {"Y1": {"Vzz_1e21_V_per_m2": 1.4, "asymmetry": 0.51}, "Y2": {"Vzz_1e21_V_per_m2": 3.01, "asymmetry": 0.45}, "Y3": {"Vzz_1e21_V_per_m2": -3.2, "asymmetry": 0.06}, "Si": {"Vzz_1e21_V_per_m2": 0.26, "asymmetry": 0.08}, "Te": {"Vzz_1e21_V_per_m2": 2.75, "asymmetry": 0.69}, "Se1": {"Vzz_1e21_V_per_m2": -2.16, "asymmetry": 0.82, "Vzz_axis": "at 50° to its shortest bond (to Y)"}, "Se2": {"Vzz_1e21_V_per_m2": -2.49, "asymmetry": 0.05, "Vzz_axis": "at 37° to its shortest bond (to Y)"}}}, "structure": {"cell": {"a": 18.015, "b": 4.13, "c": 8.336, "beta": 102.86}, "sites": [["Y", "4i", 0.1703, 0, 0.5765], ["Y", "4i", 0.1733, 0, 0.1057], ["Y", "4i", 0.4919, 0, 0.7301], ["Si", "4i", 0.3327, 0, 0.6646], ["Te", "2a", 0, 0, 0], ["Se", "2c", 0, 0, 0.5], ["Se", "4i", 0.3377, 0, 0.1635]], "relaxed_in": "r²SCAN+rVV10", "starting_structure": "a calculated one from the Alexandria database"}, "ground_state": {"method": "r²SCAN+rVV10", "program": "dft", "energy_above_hull_meV_per_atom": 35, "magnetic_order": "none"}, "notes_on_the_results": {"notes": ["By Löwdin's projections, Se1's p orbital along the axis of Vzz holds 1.56 electrons, and the two across it 1.56 each on average; Se2's p orbital along the axis of Vzz holds 1.59 electrons, and the two across it 1.59 each on average. These counts move charge from anions to cations, so they compare only between sites with like neighbours, and to about 0.03 electron. In our tests an imbalance of under 0.2 electron followed the gradient poorly.", "At Y1, Y2, Y3, Si and Te, a coarser mesh of k-points may change the gradient by up to a quarter, or by 0.04 × 10²¹ V/m² where it is small.", "Where the asymmetry is near 1, Vzz's sign and axis say little."]}, "run_times": {"this_property": ["r²SCAN+rVV10 single point with electric field gradients, 2 runs (12 atoms): 16 s (288 k-points) and 30 s (648 k-points) on 16 vCPUs (AMD EPYC).", "r²SCAN+rVV10 single point (12 atoms, 288 k-points): 14 s on 16 vCPUs (AMD EPYC).", "Together these used 16 vCPU-minutes."]}}